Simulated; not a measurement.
{"formula": "SrCoGe2", "space_group": "Cmcm", "property": "orbital make-up of the electronic states", "method": {"name": "r²SCAN, with Löwdin's projections of the states", "program": "our DFT code", "known_error": "In our tests on 61 crystals, our DFT code and VASP agreed within 0.05 eV on a centre and 1 point on a share nine times in ten, but another choice of orbitals often changes a share by 10 to 60% of itself, and typically moves a centre by 0.1 eV, or by 0.3 for an early metal's d and 0.7 for a metal's p."}, "notes": ["Our DFT code projects the states on free atoms' orbitals, made orthogonal by Löwdin's method, and our own script averages over energy, so counts and shares are approximate.", "A shell's centre is the mean energy of the middle 80% of its filled states, over all its element's atoms, and its marks are the means around their 10% and 90% points. Its count includes its share of the bonds, so a formally empty shell has one too.", "Energies are from the Fermi level, and states are counted down to −12 eV, or −17 for Ge 4s and Ge 4p. A shell may have gaps between its marks, so its centre is a mean and needn't be a level. Weight in a distant band can pull a mark far out, and the centre too.", "Densities of states are of both spins, and are converged to about 5%, except beside narrow peaks and in dips. Those at the Fermi level are averaged over about 0.1 eV, so beside a steep edge they take in its tail.", "The rest of the states lies in shells that aren't named, such as most elements' outer s, or in no orbital, as between the atoms. Most metals' empty p shells aren't projected on, so their neighbours' counts and shares take in part of that weight.", "The empty d shell of Sr is projected on for the shares, and not for the counts.", "The d shell of Sr is wide enough to take in part of the neighbours' states, so its weight at the Fermi level can be too high.", "The remaining notes are on the crystal's structure and ground state.", "r²SCAN puts the magnetic metals Cr, Fe and Co too low in energy beside many of their compounds, so one that has been made can seem unstable, most of all where that element is among its competing phases."], "caution": "The crystal's structure or ground state is in some doubt; see the notes after the results.", "structure": {"cell": {"a": 3.912, "b": 11.647, "c": 6.818}, "sites": [["Sr", "4c", 0, 0.0549, 0.25], ["Co", "4c", 0, 0.7828, 0.25], ["Ge", "8f", 0, 0.3279, 0.0546]], "relaxed_in": "r²SCAN", "starting_structure": "a guess, made by putting other elements into a known structure and scaling its cell"}, "values": {"filled_shells": {"Co 3d": {"electrons_per_atom": 8.1, "centre_eV": -1.53, "lower_mark_eV": -3.3, "upper_mark_eV": -0.5}, "Ge 4s": {"electrons_per_atom": 1.5, "centre_eV": -8.6, "lower_mark_eV": -11.2, "upper_mark_eV": -3.6}, "Ge 4p": {"electrons_per_atom": 3.1, "centre_eV": -3.14, "lower_mark_eV": -7.2, "upper_mark_eV": -0.8}}, "states_at_the_fermi_level_per_eV_per_atom": 0.48, "mean_states_per_eV_per_atom_in_ranges_from_the_fermi_level": {"−1.5 to 0 eV": 1.05, "−0.3 to 0 eV": 0.56, "0 to 0.3 eV": 0.48, "0 to 1.5 eV": 0.36}, "shares_at_the_fermi_level_percent": {"Co 3d": 50, "Ge 4p": 28, "Sr 4d": 14, "Ge 4s": 4, "the rest": 5}, "states_at_the_fermi_level_per_eV_per_atom_of_its_element": {"Sr 4d": 0.27, "Co 3d": 0.96, "Ge 4s": 0.034, "Ge 4p": 0.27}}, "ground_state": {"method": "r²SCAN", "program": "our DFT code", "energy_above_hull_meV_per_atom": 84, "magnetic_order": "antiferromagnetic", "kind_of_order_is_decided_in_this_method": false}, "notes_on_the_results": {"notes": ["Within 1.5 eV of the Fermi level the density of states, per eV and atom and averaged over about 0.1 eV, is highest (1.59) at −1.40 eV. It stays above half of that from −2.03 to −0.58 eV, which reaches beyond those 1.5 eV. Within 1.5 eV of the Fermi level it is lowest (0.25) at the upper end of that range.", "The remaining notes are on the crystal's structure and ground state.", "The crystal's relaxation moved far from the starting structure.", "Another structure of this formula, one built by analogy with a form of SrNiGe₂, in space group Cmcm too but with its atoms arranged differently, lies 22 meV per atom below the crystal.", "The magnetic order is undecided, since the lowest states are too close to rank with confidence. Only some starts reach its moments, and DFT often gives such a metal moments that the real one lacks, so this one's may not be real."]}, "run_times": {"this_property": ["Our DFT code, r²SCAN single point with density of states, 6 runs (16 atoms, 1,020-point k-mesh for the density of states, spin-polarised): from 57 s to 1.9 min (both of those: 135 k-points) on 16 vCPUs, summing to 8.4 min.", "Of these, the runs added for the analysis of the shells (methods run: r²SCAN) used 67 vCPU-minutes.", "Of these, the runs added for the analysis of the Fermi level (methods run: r²SCAN) used 67 vCPU-minutes.", "A calculation may also rest on runs that weren't added for it."]}}